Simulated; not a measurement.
{"film": "amorphous In–Ga–Zn oxide (In:Ga:Zn = 1:4:1)", "defect": "one added H", "method": "Plane-wave PAW DFT in VASP 6.6.1, with the potentials In_d, Ga_d_GW, Zn, O and H, at 450 eV, in a periodic amorphous cell of about 72 metal atoms, made self-consistent at the one k-point (¼, ¼, ¼). Each run begins with a rough one in PBEsol, which in a charged cell gives a BRMIX warning, as it starts from neutral atoms. Every run is a single point at a structure that r²SCAN relaxed in our DFT code, in a cell that a learned potential had quenched. A defect's structure is a minimum from a search about one site. It needn't be the lowest there, nor its charge the stable one. The cell has one defect for about 100 O, and a uniform background cancels any charge. Its O are matched to the perfect film's by the least movement, which also names any vacant site, and a distance from the defect is from the nearest of that site and its H. The O K edge is the absorption of X-rays by one O's 1s electron, in the dipole approximation, as the mean of three polarisations. The cell is made self-consistent, without spin, with a whole 1s electron or half of one taken from that O and from the cell, in the meta-GGA r²SCAN or LAK. With that density held, the empty levels are found at four special k-points. A line's energy is its level, plus the cost in total energy of the whole hole in the same functional, plus one constant for each method, which puts crystalline ZnO's highest peak at 537.6 eV, the median of seven published spectra, which span 1.1 eV. Lines are Gaussians, 1 eV wide at half height, and there are no vibrations or excitations of a second electron. Everything is for 528 to 548 eV. The edge is where the cross-section first reaches 0.25 Mb, the mean energy is weighted by it, and a peak is a maximum that stands out by 3% of the highest. An initial-state shift is the depth of r²SCAN's 1s level with no hole, less the mean in the perfect cell. For that, the levels of the half of the atoms that lie furthest from the defect are aligned with the perfect cell's. The O is the hydroxyl's, or at a vacancy the one within 4 Å whose level the vacancy changes most, up or down. It's compared with the O at the same site of the perfect film. A film's spectrum would be the mean over all its O. The initial-state shifts aren't corrected for the charged defect's periodic images or background. In, Ga and Zn count as bonded to O within 2.65, 2.35 and 2.5 Å, and to H within 2.45, 2.2 and 2.25, and H to O within 1.3.", "film's_making": "The film is modelled by 8 cubic, periodic and stoichiometric cells of 174 atoms, with no surface and no hydrogen of their own. A learned potential cooled each from a melt, at 10 K/ps from 1,900 to 700 K, at no pressure. r²SCAN relaxed the cells to zero pressure, though a cube keeps a shear stress of about 1 GPa, and aged them: it put a vacancy (neutral, and +2) or a proton at each O, or a hydride beside each metal atom, relaxed, undid that and relaxed again, and kept any form that was over 0.04 eV lower with no O–O or metal–metal bond. A wider search can still find lower ones. A sputtered or ALD film isn't made so, and its structure may differ.", "known_errors": "At three sites in r²SCAN with a whole hole, a 3×3×3 mesh in place of the four k-points changed the cross-section by 1% on average, and moved the edge and peaks by at most 0.1 eV, though a faint peak can come or go. No larger cell was tried, and no second code has repeated a spectrum.", "lab_check": "Six measured peaks of crystalline β-Ga₂O₃, In₂O₃ and Mg(OH)₂ were compared with our nearest ones. On the scale that we had fixed beforehand, from the highest peaks of ZnO and MgO, r²SCAN's with a whole hole were 1.0 eV off on average, or 30% of the peaks' spacing, which misses our bar of 15%. That matched different peaks of MgO, so after seeing the spectra we set the scale here on ZnO alone. On it the miss is 0.5 eV (15%) with a whole hole in either functional, which is no fresh test. Half a hole does as well on the oxides, but gives no separate first peak in the hydroxide. The heights weren't checked, and we found no measured spectrum of a film like these or of a defect.", "series": "O K edges: added H atoms in amorphous In–Ga–Zn oxide (In:Ga:Zn = 1:4:1)", "cell": {"name": "cell 2, site 112", "atoms_with_no_defect": "In12 Ga48 Zn12 O102", "side_Å": 12.82, "film's_density_g/cm³": 5.53}, "charge": "+1", "hydrogen_is": "a hydroxyl", "atoms_within_4_Å_of_the_defect_or_described_below,_by_their_numbers_in_this_cell,_xyz_in_Å": "H 174: 0.00 0.00 0.00; O 94: 0.22 -0.94 0.09; O 107: -0.34 1.69 1.25; O 159: -1.94 0.72 -0.88; Ga 25: -0.96 -1.73 -1.11; Zn 61: 2.09 -0.97 0.85; Ga 17: -0.42 0.28 2.41; Ga 42: -1.16 2.24 -0.29; O 111: -0.46 -0.51 -2.58; O 173: 0.44 2.37 -1.40; Zn 68: 1.58 0.78 -2.20; O 93: 1.41 0.03 2.44; O 129: 2.68 -0.41 -1.07; O 77: -1.36 -1.29 2.45; O 110: -2.68 -1.70 -0.57; Ga 59: -2.10 0.58 -2.82; O 126: -0.16 -3.58 0.57; Ga 50: -3.66 -0.04 -0.50; O 161: 2.91 2.21 0.78; Ga 39: 1.90 3.28 -0.35; Ga 51: -0.90 -3.02 2.16; Ga 45: 2.61 1.45 2.45; O 85: -3.64 0.61 1.45; Ga 16: 3.84 0.99 -0.37; O 124: -0.79 -3.39 -1.97", "O": "atom 94", "is": "a hydroxyl's O", "neighbours_(and_how_many_O_each_metal_has)": "Ga at 1.86 Å (4 O), Zn at 2.02 Å (5 O); H at 0.969 Å", "from_the_defect_Å": 0.97, "in_the_perfect_film": "Ga at 1.80 Å (4 O), Ga at 1.94 Å (4 O), Zn at 1.97 Å (5 O)", "moved_from_there_Å": 0.14, "initial-state_shift_in_r²SCAN_eV": 0.71, "of_which_the_change_from_the_perfect_film_eV": 1.34, "absorption_in_the_perfect_film": {"cross-section_in_Mb_at_every_0.5_eV_from_528_eV": {"r²SCAN, whole hole": "0.00 0.00 0.00 0.00 0.00 0.00 0.02 0.05 0.13 0.29 0.49 0.73 0.95 1.03 0.92 0.74 0.70 0.75 0.74 0.68 0.66 0.72 0.85 0.89 0.81 0.72 0.65 0.57 0.48 0.42 0.41 0.41 0.38 0.38 0.37 0.37 0.39 0.41 0.41 0.39 0.38", "r²SCAN, half a hole": "0.00 0.00 0.00 0.00 0.00 0.02 0.04 0.07 0.13 0.24 0.39 0.60 0.81 0.98 0.93 0.81 0.82 0.84 0.78 0.71 0.72 0.78 0.87 1.02 1.13 1.07 0.91 0.74 0.60 0.56 0.54 0.50 0.49 0.48 0.47 0.46 0.47 0.48 0.46 0.45 0.44", "LAK, whole hole": "0.00 0.00 0.00 0.00 0.00 0.01 0.02 0.06 0.15 0.30 0.49 0.74 0.96 1.01 0.88 0.72 0.70 0.72 0.68 0.63 0.64 0.70 0.81 0.85 0.79 0.70 0.63 0.56 0.48 0.42 0.40 0.40 0.38 0.38 0.37 0.37 0.38 0.40 0.40 0.37 0.38"}, "peaks_in_eV_(and_Mb)": {"r²SCAN, whole hole": "534.4 (1.03), 536.7 (0.76), 539.3 (0.89), 546.7 (0.41)", "r²SCAN, half a hole": "534.6 (0.99), 536.3 (0.84), 540.1 (1.13)", "LAK, whole hole": "534.4 (1.01), 539.4 (0.85), 546.7 (0.41)"}, "edge_eV": {"r²SCAN, whole hole": 532.4, "r²SCAN, half a hole": 532.54, "LAK, whole hole": 532.36}, "mean_energy_eV": {"r²SCAN, whole hole": 539.04, "r²SCAN, half a hole": 539.47, "LAK, whole hole": 539.02}}, "absorption_with_the_defect": {"cross-section_in_Mb_at_every_0.5_eV_from_528_eV": {"r²SCAN, whole hole": "0.00 0.00 0.00 0.00 0.00 0.00 0.00 0.00 0.00 0.01 0.05 0.11 0.24 0.48 0.90 1.39 1.61 1.58 1.28 0.85 0.63 0.64 0.74 0.78 0.66 0.55 0.57 0.63 0.65 0.66 0.68 0.62 0.48 0.41 0.41 0.39 0.34 0.32 0.34 0.38 0.41", "r²SCAN, half a hole": "0.00 0.00 0.00 0.00 0.00 0.00 0.00 0.00 0.01 0.02 0.04 0.08 0.16 0.27 0.46 0.70 0.92 1.15 1.41 1.33 0.96 0.84 0.96 1.02 0.87 0.71 0.71 0.79 0.84 0.90 0.90 0.77 0.61 0.57 0.55 0.49 0.44 0.42 0.43 0.45 0.47", "LAK, whole hole": "0.00 0.00 0.00 0.00 0.00 0.00 0.00 0.00 0.00 0.01 0.05 0.12 0.23 0.46 0.87 1.40 1.64 1.57 1.26 0.85 0.63 0.61 0.69 0.73 0.67 0.55 0.53 0.59 0.62 0.62 0.65 0.63 0.52 0.41 0.39 0.39 0.35 0.33 0.33 0.36 0.39"}, "peaks_in_eV_(and_Mb)": {"r²SCAN, whole hole": "536.1 (1.62), 539.4 (0.79), 543.0 (0.68)", "r²SCAN, half a hole": "537.1 (1.44), 539.4 (1.03), 542.8 (0.92)", "LAK, whole hole": "536.0 (1.65), 539.5 (0.73), 543.2 (0.65)"}, "edge_eV": {"r²SCAN, whole hole": 534.04, "r²SCAN, half a hole": 534.42, "LAK, whole hole": 534.05}, "mean_energy_eV": {"r²SCAN, whole hole": 539.52, "r²SCAN, half a hole": 540.33, "LAK, whole hole": 539.51}}, "change_from_the_perfect_film_eV": {"edge": {"r²SCAN, whole hole": 1.64, "r²SCAN, half a hole": 1.88, "LAK, whole hole": 1.69}, "mean energy": {"r²SCAN, whole hole": 0.48, "r²SCAN, half a hole": 0.86, "LAK, whole hole": 0.48}}, "run_times": ["r²SCAN ground state, with core levels and field gradients, in VASP, 2 runs (174 to 175 atoms): 726 to 734 s each on 16 vCPUs (AMD EPYC).", "r²SCAN single point with a core hole, and its absorption at that density, in VASP, 2 runs (174 to 175 atoms): 1,666 to 2,167 s each on 16 vCPUs (AMD EPYC, Intel Xeon).", "r²SCAN single point with half a core hole, and its absorption at that density, in VASP, 2 runs (174 to 175 atoms): 1,489 to 3,039 s each on 16 vCPUs (AMD EPYC).", "LAK single point with a core hole, and its absorption at that density, in VASP, 2 runs (174 to 175 atoms): 1,704 to 1,993 s each on 16 vCPUs (AMD EPYC, Intel Xeon).", "LAK ground state, with core levels and field gradients, in VASP, 2 runs (174 to 175 atoms): 854 to 1,434 s each on 16 vCPUs (AMD EPYC, Intel Xeon)."]}